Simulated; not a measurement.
{"formula": "CaHfGe2O7", "space_group": "C2", "property": "Seebeck coefficient against doping and temperature", "of": {"carriers": "holes"}, "method": {"name": "Boltzmann equation at a constant relaxation time, on HSE06's bands with spin–orbit coupling, as our own script fitted them to its levels and r²SCAN's", "program": "The DFT code and BoltzTraP2 26.3.1", "known_error": "In our only tests with gaps over 1 eV in r²SCAN, on three oxides and TiCoSb, whose gaps reach 2.2 eV, it fell short of all 14 measured coefficients, typically by a third."}, "notes": ["BoltzTraP2 interpolated the bands from 217 k-points that symmetry leaves distinct, and misses further points near the edges by about 1 meV.", "Each mass is that of one parabolic band with as many holes and the same conductivity or Seebeck coefficient.", "The values without an axis are for grains of all orientations side by side. In so low a symmetry the axes are the conductivity's principal ones, which are found anew at each doping and temperature.", "While one sign of carrier conducts, the coefficient depends on how the relaxation time changes with energy, and not on its length. The second set of values has scattering in proportion to the density of states, which in doped crystals missed measurements by more, nearly always falling short, and sometimes had the wrong sign.", "Doping only moves the Fermi level in the static crystal's bands, which is crude at 10²¹ per cm³. Phonon drag and polarons are left out, and whether the crystal can be so doped or so heated isn't calculated.", "The remaining notes are on the crystal's structure and ground state.", "The gap in r²SCAN is typically 20 to 30% too narrow, by our tests."], "caution": "Some of these results are doubtful; see the notes after them.", "structure": {"cell": {"a": 6.995, "b": 8.765, "c": 4.871, "beta": 101.55}, "sites": [["Ca", "2a", 0, 0, 0], ["Hf", "2a", 0, 0.6055, 0], ["Ge", "4c", 0.2196, 0.2814, 0.42], ["O", "2b", 0, 0.2098, 0.5], ["O", "4c", 0.1109, 0.7907, 0.2673], ["O", "4c", 0.1874, 0.4514, 0.2303], ["O", "4c", 0.2299, 0.6336, 0.7959]], "relaxed_in": "r²SCAN", "starting_structure": "a calculated one from the Open Quantum Materials Database"}, "values": {"net_doping_per_cm3": [1e+18, 1e+19, 1e+20, 1e+21], "seebeck_coefficient_microvolt_per_K": {"300 K": [665, 467, 276, 123], "600 K": [767, 569, 372, 183], "900 K": [813, 615, 417, 221]}, "seebeck_coefficient_with_scattering_by_density_of_states_microvolt_per_K": {"300 K": [581, 383, 191, 37], "600 K": [689, 490, 294, 110], "900 K": [749, 550, 353, 160]}, "seebeck_coefficient_by_axis_microvolt_per_K": {"best conducting": {"300 K": [651, 454, 262, 110], "600 K": [754, 556, 359, 170], "900 K": [798, 600, 402, 205]}, "second": {"300 K": [685, 487, 294, 163], "600 K": [788, 590, 393, 204], "900 K": [843, 645, 447, 254]}, "third": {"300 K": [723, 525, 333, 133], "600 K": [797, 598, 400, 202], "900 K": [829, 631, 432, 234]}}, "conductivity_over_relaxation_time_1e18_per_ohm_m_s": {"300 K": [0.01, 0.1, 0.98, 7.4], "600 K": [0.0061, 0.061, 0.6, 5.2], "900 K": [0.004, 0.04, 0.4, 3.6]}, "conductivity_over_relaxation_time_by_axis_1e18_per_ohm_m_s": {"best conducting": {"300 K": [0.022, 0.22, 2.1, 15], "600 K": [0.012, 0.12, 1.2, 9.6], "900 K": [0.0074, 0.074, 0.73, 6.4]}, "second": {"300 K": [0.0048, 0.048, 0.47, 3.9], "600 K": [0.0033, 0.033, 0.33, 2.9], "900 K": [0.0025, 0.025, 0.25, 2.3]}, "third": {"300 K": [0.0036, 0.036, 0.36, 3.8], "600 K": [0.0031, 0.031, 0.31, 2.9], "900 K": [0.0023, 0.023, 0.23, 2.1]}}, "fermi_level_below_the_valence_band_top_eV": {"300 K": [-0.14, -0.08, -0.01, 0.07], "600 K": [-0.35, -0.23, -0.11, 0.02], "900 K": [-0.59, -0.41, -0.23, -0.04]}, "conductivity_mass_in_electron_masses": {"300 K": [2.8, 2.8, 2.9, 3.8], "600 K": [4.6, 4.7, 4.7, 5.5], "900 K": [7.0, 7.0, 7.0, 7.8]}, "seebeck_mass_in_electron_masses": {"300 K": [3.8, 3.8, 3.9, 4.7], "600 K": [4.2, 4.2, 4.2, 4.1], "900 K": [4.0, 4.0, 4.0, 3.8]}, "highest_power_factor_over_relaxation_time_1e10_W_per_m_K2_s": {"300 K": 11, "600 K": 17, "900 K": 18}, "doping_at_that_power_factor_per_cm3": {"300 K": 8e+20, "600 K": 1e+21, "900 K": 1e+21}, "seebeck_coefficient_at_that_power_factor_microvolt_per_K": {"300 K": 136, "600 K": 186, "900 K": 221}, "gap_of_these_bands_eV": 5.89}, "ground_state": {"method": "r²SCAN", "program": "dft", "energy_above_hull_meV_per_atom": 0, "magnetic_order": "none"}, "notes_on_the_results": {"notes": ["The bands are r²SCAN's, corrected by a fit to HSE06's own levels at 48 k-points. Near the edges the fit misses a point that is left out of it by about 2 meV, on average.", "The bands have a gap of 5.89 eV, against a gap of 4.74 eV in r²SCAN with spin–orbit coupling.", "Within 0.3 eV of their top, the valence bands have maxima at Γ (one valley), at the zone-boundary point k = (0, 0, 0.5) (one valley, 0.07 eV lower), at a point near k = (0.75, 0, −0.37) (2 valleys, 0.27 eV lower) and at the zone-boundary point k = (0, 0, 0.5) (one valley, in one spin–orbit branch, 0.29 eV lower). Here k is in the reciprocal axes of the conventional cell. Valleys with a barrier of under 15 meV between them count as one. Where the coupling parts the spins, a valley that is named for a point may lie beside it.", "The highest power factor is sought among the dopings of 10¹⁷ to 10²¹ per cm³ that give the coefficient the carriers' own sign, and leave the Fermi level within 0.5 eV of the gap. At 900 K it is still rising at one of those limits."]}, "run_times": {"this_property": ["r²SCAN+SOC single point with band energies, 5 runs (11 atoms, 75 k-points): from 15 s (bands at 11 k-points) to 32 s (bands at 81 k-points) on 16 vCPUs (AMD EPYC), summing to 1.8 min.", "Gaussian-process model of a hybrid's correction to the bands, 3 runs: 2 to 3 s each on 4 vCPUs (AMD EPYC), summing to 7 s.", "HSE06+SOC single point with band energies, 2 runs (11 atoms, 24 k-points, light settings): 88 s (bands at 16 k-points) and 1.9 min (bands at 21 k-points) on 16 vCPUs (AMD EPYC).", "BoltzTraP2, band interpolation and Boltzmann transport (11 atoms, 18 bands, 217 irreducible k-points): 13 s on 4 vCPUs (AMD EPYC).", "BoltzTraP2, band interpolation and search for valleys (11 atoms, 18 bands, 217 irreducible k-points): 4 s on 4 vCPUs (AMD EPYC).", "Together these used 84 vCPU-minutes."]}}